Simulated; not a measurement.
{"formula": "PuHO", "space_group": "P4/nmm", "property": "band gap", "method": {"name": "HSE06, without phonons or spin–orbit coupling", "program": "dft", "known_error": "We have no test on such magnets, and in our tests on four magnetic dioxides of actinides HSE06 missed the measured gap by 0.3 eV on average."}, "notes": ["Whether the gap is direct is judged in the zone of the magnetic cell, which is twice as large as the crystal's primitive cell and folds its bands.", "Spin–orbit coupling, which is left out, splits a partly filled f shell, and may change this gap markedly.", "The remaining notes are on the crystal's structure and ground state.", "A partly filled 5f shell has several states in r²SCAN, and a calculation can end in one that is up to 0.1 eV per atom above the lowest, with another gap and another ranking of the magnetic orders.", "r²SCAN puts the filled 5f levels of plutonium too high and the empty ones too low, so the real gap may be much wider than r²SCAN's.", "r²SCAN can choose the wrong magnetic order, or give one to a crystal that really has none."], "caution": "The crystal's structure or ground state is in some doubt; see the notes after the results.", "values": {"band_gap_eV": 2.22, "gap_type": "indirect, but nearly direct", "least_direct_gap_eV": 2.24, "band_gap_with_spin_orbit_eV": null}, "structure": {"origin_choice": 2, "cell": {"a": 3.923, "c": 5.48}, "sites": [["Pu", "2c", 0.25, 0.25, 0.2267], ["O", "2a", 0.75, 0.25, 0], ["H", "2b", 0.75, 0.25, 0.5]], "relaxed_in": "r²SCAN", "starting_structure": "a calculated one, made by putting other elements into a structure from the Materials Project or the Crystallography Open Database and relaxing it with the learned potential PET-OMat"}, "ground_state": {"method": "r²SCAN", "program": "dft", "energy_above_hull_meV_per_atom": 29, "band_gap_eV": 0.32, "band_gap_with_spin_orbit_eV": 0.28, "magnetic_order": "antiferromagnetic"}, "notes_on_the_results": {"notes": ["HSE06 with spin–orbit coupling isn't set up here for magnets. The change that the coupling makes in r²SCAN would leave a gap of 2.18 eV, but what it does to this partly filled shell there needn't hold in HSE06.", "The remaining notes are on the crystal's structure and ground state.", "The crystal lies 29 meV per atom above another structure of this formula, one from Alexandria in space group F-43m.", "The ground state's moments on plutonium are the spins alone, without the orbital moments that spin–orbit coupling brings. The real moments on plutonium, and their order, may be quite different, or they may vanish.", "In its magnetic order, a distortion strains the crystal by up to 0.8% and shifts atoms by up to 0.03 Å, which is averaged out in the structure that is given."]}, "run_times": {"this_property": ["HSE06 single point with band energies, 2 runs (12 atoms, 48 k-points, bands at 7 k-points, spin-polarised): 3.9 to 6.8 min each on 16 vCPUs (Intel Xeon).", "PBEsol+U single point, 2 runs (12 atoms, 18 k-points, spin-polarised): 13 to 22 s each on 4 vCPUs (Intel Xeon).", "PBEsol+U search for the lowest filling of the orbitals (12 atoms, 18 k-points, spin-polarised, light settings): 2.0 min on 4 vCPUs (Intel Xeon).", "Together these used 3.0 vCPU-hours."]}}